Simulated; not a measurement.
{"formula": "LaNiP", "space_group": "P6_3/mmc", "property": "Raman spectrum", "method": {"name": "harmonic modes at Γ, from force constants by perturbation theory in r²SCAN", "program": "The DFT code, with our own scripts for the modes and their symmetries", "known_error": "In our tests on 8 metals, half of 23 measured Raman lines were met within 2.1%, but three were 13 to 15% off."}, "notes": ["Only a few kinds of bond are examined in naming a mode's motion, so it may also stretch others.", "The lines' areas aren't calculated.", "The k-points can move a metal's low modes far: in our tests a denser mesh raised one by half in one metal, and made a large imaginary one real in another."], "caution": "Some of these results are doubtful; see the notes after them.", "structure": {"cell": {"a": 4.014, "c": 16.477}, "sites": [["La", "2a", 0, 0, 0], ["La", "2b", 0, 0, 0.25], ["Ni", "4f", "1/3", "2/3", 0.1236], ["P", "4f", "1/3", "2/3", 0.6255]], "relaxed_in": "r²SCAN", "starting_structure": "a calculated one from the Materials Project"}, "values": {"lines_allowed_by_symmetry": 7, "strongest_line_cm-1": null, "strongest_line_percent_of_area": null, "strongest_line_efficiency_1e-9_per_cm_per_sr": null, "total_efficiency_1e-9_per_cm_per_sr": null, "lines": [{"frequency_cm-1": 54, "symmetry": "E2g", "kinetic_energy_and_motion": "La 68%, Ni 22%"}, {"frequency_cm-1": 111, "symmetry": "E1g", "kinetic_energy_and_motion": "Ni 80%, P 20%"}, {"frequency_cm-1": 122, "symmetry": "E2g", "kinetic_energy_and_motion": "Ni 57%, La 31%"}, {"frequency_cm-1": 124, "symmetry": "A1g", "kinetic_energy_and_motion": "Ni 98%"}, {"frequency_cm-1": 242, "symmetry": "A1g", "kinetic_energy_and_motion": "P 98%"}, {"frequency_cm-1": 281, "symmetry": "E1g", "kinetic_energy_and_motion": "P 80%, Ni 20%; stretches Ni–P"}, {"frequency_cm-1": 284, "symmetry": "E2g", "kinetic_energy_and_motion": "P 79%, Ni 21%; stretches Ni–P"}], "optical_modes_by_where_symmetry_allows_them": {"Raman": "2A1g + 2E1g + 3E2g", "infrared": "3A2u + 3E1u", "neither Raman nor infrared": "3B1g + 3B2u + 3E2u"}}, "ground_state": {"method": "r²SCAN", "program": "dft", "energy_above_hull_meV_per_atom": 11, "magnetic_order": "none"}, "notes_on_the_results": {"notes": ["In r²SCAN the crystal has no gap, so any laser would be in resonance.", "A separate calculation of its harmonic spectrum, by frozen waves, found no imaginary mode at its own wavevectors.", "The remaining notes are on the crystal's structure and ground state.", "The crystal lies 11 meV per atom above another structure of this formula, in space group P6_3/mmc too but with its atoms arranged differently."]}, "run_times": {"this_property": ["r²SCAN DFPT Γ-point phonons with their ground state (12 atoms, 432 k-points): 11 min on 16 vCPUs (AMD EPYC)."]}}